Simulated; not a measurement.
{"formula": "Ca3In4Ge2", "space_group": "P-62m", "property": "optical response and colour of a metal", "method": {"name": "r²SCAN", "program": "dft", "known_error": "In our tests on 21 metals, its reflectance near 633 nm missed the measured one by 4 percentage points in the median, but by 19 to 28 in copper, TiN and AuAl₂, and in an earlier test by 38 in VN."}, "notes": ["The spectrum is that of independent particles, without local fields or spin–orbit coupling. The free electrons' damping isn't calculated, but taken as 0.1 eV. The transitions between bands are smeared by 0.1 eV, and their lifetimes, which would smooth peaks and dips, are left out.", "A reflectance is a flat surface's at normal incidence, and the colour is that of its mirror reflection in daylight. They and ε are means over polarisations. The film is free-standing and has that mean ε, and the sunlight is AM1.5G. The sphere is far smaller than the wavelength, and a value for a range is a mean over photon energy. The dip is the lowest clear local minimum from 390 to 750 nm, and its place is only rough.", "The lowest plasmon is taken as the first energy at which ε₁ rises through zero with an ε₂ under 2, or under 5 if that zero is sharp. The strongest peak of energy loss can lie far higher. Over 8 eV ε₁ often grazes zero, so the plasmon can be many eV wide, and another zero could have counted. Its energy hasn't been tested against measurement."], "values": {"unscreened_plasma_energy_of_free_electrons_eV": 3.73, "least_unscreened_plasma_energy_over_polarisations_eV": 3.67, "polarisation_of_plasmon_and_onset": "none, as they are those of the mean ε", "lowest_plasmon_eV": 12.16, "interband_onset_eV": null, "reflectance_percent": {"450 nm": 60, "550 nm": 61, "633 nm": 60, "650 nm": 59}, "permittivity_at_633_nm": {"ε1": 2.5, "ε2": 32}, "dip_in_reflectance": {"wavelength_nm": 740, "reflectance_percent": 55}, "interband_ε2": {"0.5 eV": 24, "0.75 eV": 26, "1 eV": 26, "1.25 eV": 27, "1.5 eV": 32, "2 eV": 32, "3 eV": 15, "5 eV": 4.1}, "colour_CIELAB": {"L*": 83, "a*": -1, "b*": 1, "C*": 1}, "sunlight_absorbed_by_an_opaque_piece_percent": 41, "daylight_through_a_10_nm_film_percent": 15, "width_of_hyperbolic_range_eV": 0.0, "absorption_of_a_small_sphere_in_water_um2_per_um3": {"400 to 700 nm": 12, "700 to 1350 nm": 4.1}, "mean_interband_ε2_from_800_to_2500_nm": 27}, "structure": {"cell": {"a": 7.617, "c": 4.527}, "sites": [["Ca", "3f", 0.4173, 0, 0], ["In", "1a", 0, 0, 0], ["In", "3g", 0.7365, 0, 0.5], ["Ge", "2d", "1/3", "2/3", 0.5]], "relaxed_in": "r²SCAN", "starting_structure": "a calculated one from the Alexandria database"}, "ground_state": {"method": "r²SCAN", "program": "dft", "energy_above_hull_meV_per_atom": 42, "magnetic_order": "none"}, "notes_on_the_results": {"notes": ["The free electrons' plasma energy is 3.73 eV (3.8 across c and 3.7 along c). The mean ε₁ first rises through zero at 0.72 eV, but with an ε₂ of 30 that is too damped to count as a plasmon. The lowest zero that is sharp, or has little loss, is the plasmon at 12.16 eV.", "Up to 8 eV, the mean ε₂ of the transitions between bands has a local peak of 35 at 1.4 eV. It is already over 1 at 0.3 eV, the lowest energy that is looked at, so no onset is given. A clear window, in which it stays under 1 just above the plasmon, is looked for only where the plasmon lies under 5 eV.", "At 633 nm, by axis, ε is 3.8 + 36i across c and −0.26 + 25i along c. Depending on the polarisation, it reflects 61% across c and 57% along c, a contrast of 4 points.", "The absorption of a small sphere of it in water has no strong, clear peak between 0.5 and 5 eV, but rises to 134 μm² per μm³ by 5 eV. The sphere's plasmon needs ε₁ near −3.5 and a small ε₂.", "From 3.57 eV to 3.94 eV, ε₁ is negative for one polarisation and positive for another, and that is the widest of several such stretches. But to count as hyperbolic it has to be larger in size than ε₂ in both, and no such range is 0.05 eV wide. Within that stretch it comes nearest at 3.76 eV, where ε is −8.6 + 8.9i across c and 1.5 + 11i along c."]}, "run_times": {"this_property": ["r²SCAN single point with independent-particle optics (9 atoms, 360 k-points, 136 bands, k·p interpolation between the k-points): 1.8 min on 4 vCPUs (AMD EPYC)."]}}